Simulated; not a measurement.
{"property": "binding of a point defect to a dislocation", "host": "SiC", "host_structure": "4H", "dislocation": "threading edge (a-type) dislocation", "burgers_vector": "1/3⟨11-20⟩, 3.08 Å long", "line": "[0001]", "glide_plane": "{1-100}", "form": "a bonding from a further search", "defect": "Si in place of C", "series": ["Substitutes for C, and its vacancy, at the threading edge (a-type) dislocation in 4H-SiC, by defect", "Si in place of C at the dislocations of 4H-SiC, by dislocation"], "definition": "The defect's energy in the perfect crystal less that at its best place found at the core, each over the same cell without it, so that a positive value means attraction. The defect is defined by the atoms added and removed, and may take any shape. The main value has the Fermi level at the middle of each method's own gap, and on each side the charge that HSE06 makes stable there, among those found. The cores' own bands keep their filling.", "cell": "A periodic cell of 480 atoms, 10.1 Å long along the line, has two straight dislocations of opposite sign. Each lies 14 Å from the nearest other, and the cell was strained to cancel its mean stress, except along the line. One dislocation takes the defect.", "method": "Plane-wave PAW DFT in our DFT code, at 0 K, with no vibrations or spin–orbit coupling. Every run has a cutoff of 330 eV (the middle of its fade, and below the program's default for many elements) and Gaussian smearing of 0.01 eV. r²SCAN relaxed the structures, at its own lattice. The values in HSE06 and a dielectric-dependent r²SCAN hybrid (15.1% exact exchange, which is 1/ε∞ in r²SCAN) are single points on those. Each supercell's energy follows our DFT code's search for lower electronic states, magnetic ones included. The reference is a perfect supercell of 480 atoms with the same length along the line. Forces are under 0.02 eV/Å, at the k-point (¼, ¼, ¼). Charged cells have Kumagai and Oba's correction, with r²SCAN's static permittivity (a mean of 10.0), and the two cells are aligned by the potential at the atoms farthest from the cores. A charge counts only where our own test finds its carriers bound to the defect, and not spread through the cell or along a core. A carrier that only a hybrid's own relaxation would trap is missed.", "search": "At the core the learned potential PET-MAD made 75 relaxations, from unlike sites and from random leaps. At each charge of the main search another learned potential relaxed 55 starts. DFT relaxed 29 structures: the lowest of those and some sites picked for their strain or bonding, and at other charges its own lowest and some with a bond opened. The perfect crystal was searched likewise, with 12 in DFT.", "known_errors": "This kind of calculation missed its small check against measurements. In Si, r²SCAN binds neutral O 44% and neutral B 90% more strongly than measured, and neutral Au 53% more weakly, though measurements average over sites. A weaker check of sites, mostly against images of nitride alloys, passed with 9 of 10: in eight cases in GaN, AlN and diamond (four from one experiment) r²SCAN puts the solute on the observed side of the core, as its size alone would, and in GaN it picks the dislocation that gathers more Al, but not the one that gathers more Mg. Binding energies in other hosts, and the charge levels, are unchecked. In 15 repeats, a cell with 1.8 times the atoms changed r²SCAN's binding by 0.025 eV (3%) on average, and by up to 0.08 eV (20%) for a charged dopant in GaAs. In 5, a longer line changed it by 0.016 eV (1%) on average. In 29 random cases, two searches from different seeds, one twice as wide and neither with exchanges of atoms, gave main values within 0.05 eV in 25. For a vacancy and an interstitial in SiC they differed by 0.6 and 0.7 eV (19 and 66%). In 6 cases the energy at some charge differed by over 0.1 eV, so the other charges and the levels are less sure. On 67 bindings in 14 semiconductors, r²SCAN in VASP differed by 0.024 eV (2%) on average, and at most by 0.18 eV (43%), for Cu in InP. That leaves out five in which VASP ended in another spin state, and those in which it gave no value. In 58 tests of r²SCAN, PBEsol and RPBE on small cells, these settings gave forces within 0.5% of those at 600 eV with the default cores.", "doubts": ["Some of these results are doubtful; see the notes after them."], "charge": {"at_the_core": 0, "in_the_perfect_crystal": 0}, "binding_energy_eV": {"r²SCAN": 5.67, "HSE06": 5.61, "dielectric-dependent r²SCAN hybrid": 5.6}, "by_charge": {"+2": {"r²SCAN at the core": "1 C + 1 Si at 1.93–2.29 Å, 0.0 μB, but not stable while the clean core is neutral, so the core itself may hold these carriers", "r²SCAN in the perfect crystal": "4 Si at 2.17–2.21 Å, 0.0 μB, and metastable, as freeing carriers to a band gains 0.19 eV"}, "+1": {"r²SCAN in the perfect crystal": "4 Si at 2.15–2.21 Å, 1.0 μB", "binding_eV": {"r²SCAN": 6.47, "HSE06": 6.59}}, "0": {"r²SCAN at the core": "1 C + 3 Si at 2.04–2.54 Å, 0.0 μB", "r²SCAN in the perfect crystal": "4 Si at 2.15 Å, 0.0 μB", "binding_eV": {"r²SCAN": 5.67, "HSE06": 5.61}}, "−1": {"r²SCAN at the core": "1 C + 4 Si at 2.09–2.48 Å, 1.0 μB, but not stable while the clean core is neutral, so the core itself may hold these carriers", "r²SCAN in the perfect crystal": "not calculated"}, "−2": {"r²SCAN at the core": "1 C + 4 Si at 2.22–2.42 Å, 0.0 μB, but not stable while the clean core is neutral, so the core itself may hold these carriers", "r²SCAN in the perfect crystal": "leaves electrons in a band"}}, "charge_levels": {"about": "Transitions between the charges that count, in eV above the perfect crystal's valence edge, so with no shallow, hydrogen-like ones. HSE06 has only the charges that r²SCAN makes stable in or near its gap, at the core or in the crystal. The core's are given only within the window in which the clean core stays neutral, as judged by the clean array's bands and by opening or forming a bond to trap two carriers, with like trials of one. Here it's narrowed by a deeper trap, which separate runs found by relaxing a guest's charged form without the guest.", "r²SCAN": {"crystal's_gap": 2.61, "in_the_perfect_crystal": {"+1/0": 0.06}, "window": [0.69, 1.22], "at_the_core": {"+1/0": 0.86}, "binding_eV_with_the_Fermi_level_at_the_window's_ends": [5.84, 5.67]}, "HSE06": {"crystal's_gap": 3.14, "in_the_perfect_crystal": {"+1/0": 0.26}, "window": [0.97, 1.71], "at_the_core": {"+1/0": 1.25}, "binding_eV_with_the_Fermi_level_at_the_window's_ends": [5.89, 5.61]}}, "structures_in_r²SCAN": {"about": "Of the main states. Atoms are given in Å from the guest, with z along the line, and at the core y normal to {1-100}. The crystal's nearest neighbours are 1.89 Å apart. A Löwdin charge depends on its basis, and suits only a comparison of the two places.", "clean_core": {"period_ang": 10.08, "in_10.08_ang_of_line": {"rings_of_3_4_5_or_7_atoms": {"4": 1, "5": 2, "7": 2}, "atoms_without_their_four_usual_neighbours": {"C bonded to 1 C and 3 Si": 2, "C bonded to 3 Si": 3, "Si bonded to 3 C": 3, "Si bonded to 3 C and 1 Si": 2}}, "shortest_and_longest_bonds_ang": {"Si–C": [1.74, 2.07], "Si–Si": [2.21, 2.21], "C–C": [1.63, 1.63]}, "least_and_greatest_bond_angle_deg": [81, 135]}, "at_the_core": {"ang_from_the_core's_middle": 0.5, "side": "level with its middle", "clean_site's_Voronoi_volume_percent_over_the_crystal's": 35.0, "clean_site's_neighbours": {"Si": 3}, "electron's_potential_energy_at_the_clean_site_over_the_far_atoms'_eV": 0.42, "nearest_atoms": "1 C + 3 Si at 2.04–2.54 Å", "ang_off_its_site": 1.03, "host_atoms_that_moved_over_0.3_bonds": 1, "Lowdin_charge_e": 0.03, "moment_added_to_the_cell_muB": 0.0, "atoms": ["Si 0.00 0.00 0.00", "C -0.10 2.03 -0.14", "Si 0.39 -0.31 -2.20", "Si 2.36 0.30 0.57", "Si -0.02 -2.46 0.65", "Si -2.48 0.33 0.51", "Si -0.12 2.05 -2.04", "Si 1.34 2.97 0.52", "C 2.31 0.20 2.44", "C -2.38 0.19 2.39"]}, "in_the_perfect_crystal": {"nearest_atoms": "4 Si at 2.15 Å", "ang_off_its_site": 0.02, "host_atoms_that_moved_over_0.3_bonds": 0, "Lowdin_charge_e": -0.21, "moment_added_to_the_cell_muB": 0.0, "relaxation_volume_from_the_cell's_pressure_ang3": 15.7, "atoms": ["Si 0.00 0.00 0.00", "Si 0.00 0.00 -2.15", "Si 1.75 -1.01 0.73", "Si 0.00 2.02 0.73", "Si -1.75 -1.01 0.73", "Si 0.00 0.00 3.14", "C 0.00 -1.83 -2.56", "C 1.58 0.91 -2.56", "C -1.58 0.91 -2.56", "C 3.16 0.00 0.02", "C 1.58 -2.74 0.02", "C -3.16 0.00 0.02", "C 1.58 2.74 0.02", "C -1.58 -2.74 0.02", "C -1.58 2.74 0.02", "C -1.58 -0.91 2.60", "C 1.58 -0.91 2.60", "C 0.00 1.83 2.60"]}}, "notes_on_the_results": {"doubts": ["With the guest replaced by C again, the dislocation relaxed up to 1.05 eV below the clean cell in r²SCAN. In every method such a fall is taken off the binding of each state whose core has changed in that way, which the main one's hasn't. A state that is only about halfway there is unsure by the whole fall, and a level includes any difference between its two charges' falls.", "In r²SCAN the clean cell would itself take up charge at that Fermi level, so the neutral line isn't the true reference there.", "The cell's two cores are bonded differently, and the defect's has more dangling bonds than the other, so a better rebuilt core would probably bind less."]}, "run_times": ["r²SCAN relaxation of the host alone in the dipole's cell, with a search for lower electronic states, in our DFT code (480 atoms): 604 s on 16 vCPUs (AMD EPYC).", "a search of a defect's sites and shapes, with the learned potential PET-MAD, 2 runs (480 atoms): 227 to 395 s each on 16 vCPUs (Intel Xeon).", "r²SCAN relaxation of the defect in the dipole's cell, with a search for lower electronic states, in our DFT code, 29 runs (480 atoms): 16 to 56 s each on one H100.", "relaxations with a learned potential, and not DFT, 9 runs (480 atoms): 5 to 19 s each on one shared H100.", "r²SCAN relaxation of the host after the guest has left, in the dipole's cell, with a search for lower electronic states, in our DFT code, 14 runs (480 atoms): 21 to 63 s each on one H100.", "HSE06 single point of the defect in the dipole's cell, with a search for lower electronic states, in our DFT code, 5 runs (480 atoms): 24 to 29 s each on one H100.", "HSE06 single point of the host alone in the dipole's cell, with a search for lower electronic states, in our DFT code (480 atoms): 24 s on one H200.", "r²SCAN relaxation of carriers that the clean core traps, in the dipole's cell, with a search for lower electronic states, in our DFT code, 13 runs (480 atoms): 650 to 3,974 s each on 16 vCPUs (AMD EPYC, Intel Xeon).", "HSE06 single point of carriers that the clean core traps, in the dipole's cell, with a search for lower electronic states, in our DFT code, 2 runs (480 atoms): 26 to 27 s each on one H200.", "HSE06 single point of carriers that the clean core traps, in the dipole's cell, with a search for lower electronic states, in our DFT code, 4 runs (480 atoms): 965 to 1,802 s each on 16 vCPUs (AMD EPYC, AMD EPYC 9755, Intel Xeon).", "r²SCAN relaxation of the host after the guest has left, in the dipole's cell, with a search for lower electronic states, in our DFT code (480 atoms): 831 s on 16 vCPUs (Intel Xeon).", "dielectric-dependent r²SCAN hybrid single point of the defect in the dipole's cell, with a search for lower electronic states, in our DFT code (480 atoms): 33 s on one H100.", "dielectric-dependent r²SCAN hybrid single point of the host alone in the dipole's cell, with a search for lower electronic states, in our DFT code (480 atoms): 31 s on one H200.", "r²SCAN relaxation of the host alone in the perfect supercell, with a search for lower electronic states, in our DFT code (480 atoms): 204 s on 16 vCPUs (AMD EPYC).", "r²SCAN relaxation of the defect in the perfect supercell, with a search for lower electronic states, in our DFT code, 12 runs (480 atoms): 15 to 49 s each on one H100.", "HSE06 single point of the defect in the perfect supercell, with a search for lower electronic states, in our DFT code, 3 runs (480 atoms): 23 to 60 s each on one H100.", "HSE06 single point of the host alone in the perfect supercell, with a search for lower electronic states, in our DFT code (480 atoms): 27 s on one H100.", "dielectric-dependent r²SCAN hybrid single point of the defect in the perfect supercell, with a search for lower electronic states, in our DFT code (480 atoms): 31 s on one H100.", "dielectric-dependent r²SCAN hybrid single point of the host alone in the perfect supercell, with a search for lower electronic states, in our DFT code (480 atoms): 33 s on one H100."]}